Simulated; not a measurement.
{"formula": "Hf2Ir5GaB2", "space_group": "P4/mbm", "property": "Mössbauer parameters", "of": {"nucleus": "193Ir"}, "method": {"name": "r²SCAN", "program": "dft", "known_error": "These runs use's own PAW data, which differ from the ground state's."}, "notes": ["Spin–orbit coupling is left out, which can move the gradients at and beside Hf and Ir. In our tests it moved some heavy elements' by next to nothing, and Bi's in Bi₂Se₃ by over half.", "The line was fitted to shifts from −2.26 to +0.26 mm/s, so one outside that range may be further off."], "structure": {"cell": {"a": 9.146, "c": 3.258}, "sites": [["Hf", "4g", 0.1763, 0.6763, 0], ["Ir", "2c", 0, 0.5, 0.5], ["Ir", "8j", 0.0711, 0.2157, 0.5], ["Ga", "2a", 0, 0, 0], ["B", "4g", 0.377, 0.877, 0]], "relaxed_in": "r²SCAN", "starting_structure": "a calculated one from the Alexandria database"}, "values": {"sites": {"Ir1": {"isomer_shift_mm_per_s": 0.38, "quadrupole_splitting_mm_per_s": 2.29, "Vzz_1e21_V_per_m2": 14.8, "asymmetry": 0.17, "Vzz_axis": "along c"}, "Ir2": {"isomer_shift_mm_per_s": -0.2, "quadrupole_splitting_mm_per_s": 2.3, "Vzz_1e21_V_per_m2": 14.4, "asymmetry": 0.49, "Vzz_axis": "along c"}}, "mean_isomer_shift_mm_per_s": -0.08}, "ground_state": {"method": "r²SCAN", "program": "dft", "energy_above_hull_meV_per_atom": 32, "magnetic_order": "none"}, "notes_on_the_results": {"notes": ["The parameters are for atoms at rest. Velocities are for the γ ray of 73 keV. The splitting has the sign of eQVzz, for the ground level's tabulated quadrupole moment Q of +751 mb (Stone, IAEA, INDC(NDS)-0833, 2021). A site's number counts its element's sites in the structure's order.", "By Löwdin's projections in the DFT code, Ir1's d orbitals hold 7.85 electrons, and dxy + dx²−y² − (dxz + dyz)/2 − dz² is −0.07, with z along the axis of Vzz; Ir2's d orbitals hold 7.94 electrons, and dxy + dx²−y² − (dxz + dyz)/2 − dz² is −0.05, with z along the axis of Vzz. These counts move charge from anions to cations, so they compare only between sites with like neighbours, and to about 0.03 electron. A positive imbalance makes Vzz more positive, but uneven p orbitals, which aren't counted, often outweigh it.", "The isomer shift is against Ir metal, from the density at the nucleus by a straight line that is fitted to the measured shifts of 7 sites. So few sites make the known error itself unsure, and five of them are complex ions, which we calculated in salts of our own choice."]}, "run_times": {"this_property": ["r²SCAN single point with electric field gradients (20 atoms, 650 k-points): 2.9 min on 4 vCPUs (Intel Xeon).", "r²SCAN single point with electric field gradients on a coarser k-mesh as a check (20 atoms, 324 k-points): 87 s on 4 vCPUs (Intel Xeon).", "r²SCAN single point (20 atoms, 324 k-points): 31 s on 16 vCPUs (Intel Xeon).", "Together these used 26 vCPU-minutes."]}}